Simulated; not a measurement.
{"formula": "LiVO(AsO4)", "space_group": "Pnma", "property": "infrared spectrum", "method": {"name": "r²SCAN+U (U = 1 eV on V), from the harmonic vibrations at Γ and the Born charges, with those charges from Berry phases, and with the electronic permittivity in HSE06", "program": "dft", "known_error": "In our tests of r²SCAN on 200 measured infrared and Raman lines of 41 crystals, half of the frequencies were within 1.6% and nine in ten within 7%, soft ones worst, but no intensity was compared with a measurement; none of those tests was on a magnet."}, "notes": ["In our tests HSE06's electronic permittivity was 5% below the measured one in MnO, and 7 to 25% below PBEsol+U's in four oxides.", "By symmetry, the optical modes are 13Ag + 8B1g + 13B2g + 8B3g, seen in Raman spectra alone; 15B1u + 10B2u + 15B3u, seen in infrared spectra alone; and 11Au, seen in neither.", "Only a few kinds of bond are examined in naming a mode's motion, so it may also stretch others.", "The lines are at their harmonic, transverse frequencies. Stability away from Γ wasn't calculated. Intensities are areas, averaged over directions and for a mole of the formula as it's written. A relative one has the largest as 100, and is null where symmetry forbids the line. Brackets give the direction of the field that is absorbed. Only the main shares of the kinetic energy are given.", "The remaining notes are on the crystal's structure and ground state.", "r²SCAN+U can choose the wrong magnetic order, or give one to a crystal that really has none.", "A U can give moments to a compound with one d electron that really has none, as it does the metal SrVO₃, and VO₂, whose ions really pair."], "caution": "Some of these results are doubtful; see the notes after them.", "values": {"infrared_active_lines": 40, "strongest_line_cm-1": 791, "its_intensity_km_per_mol": 1228, "total_intensity_km_per_mol": 6826, "highest_polar_longitudinal_frequency_cm-1": 1025, "lines": [{"frequency_cm-1": 41, "symmetry": "B3g", "relative_intensity": null, "raman_active": true, "kinetic_energy": "O 91%"}, {"frequency_cm-1": 77, "symmetry": "Au", "relative_intensity": null, "raman_active": false, "kinetic_energy": "O 67%, V 19%"}, {"frequency_cm-1": 105, "symmetry": "B1g", "relative_intensity": null, "raman_active": true, "kinetic_energy": "O 91%"}, {"frequency_cm-1": 123, "symmetry": "B3g", "relative_intensity": null, "raman_active": true, "kinetic_energy": "O 42%, As 41%, V 17%"}, {"frequency_cm-1": 127, "symmetry": "B1u (∥ c)", "relative_intensity": 0, "raman_active": false, "kinetic_energy": "As 34%, O 28%, V 23%"}, {"frequency_cm-1": 131, "symmetry": "Ag", "relative_intensity": null, "raman_active": true, "kinetic_energy": "As 45%, O 39%, V 16%"}, {"frequency_cm-1": 131, "symmetry": "B1g", "relative_intensity": null, "raman_active": true, "kinetic_energy": "O 37%, As 33%, V 30%"}, {"frequency_cm-1": 153, "symmetry": "B3u (∥ a)", "relative_intensity": 0, "raman_active": false, "kinetic_energy": "O 37%, V 32%, As 28%"}, {"frequency_cm-1": 154, "symmetry": "B2u (∥ b)", "relative_intensity": 7, "raman_active": false, "kinetic_energy": "Li 56%, O 43%"}, {"frequency_cm-1": 158, "symmetry": "Ag", "relative_intensity": null, "raman_active": true, "kinetic_energy": "O 40%, V 38%, As 22%"}, {"frequency_cm-1": 160, "symmetry": "B2g", "relative_intensity": null, "raman_active": true, "kinetic_energy": "O 47%, As 40%"}, {"frequency_cm-1": 165, "symmetry": "Au", "relative_intensity": null, "raman_active": false, "kinetic_energy": "O 60%, As 30%"}, {"frequency_cm-1": 173, "symmetry": "B2g", "relative_intensity": null, "raman_active": true, "kinetic_energy": "O 50%, As 42%"}, {"frequency_cm-1": 173, "symmetry": "Au", "relative_intensity": null, "raman_active": false, "kinetic_energy": "Li 81%, O 18%"}, {"frequency_cm-1": 178, "symmetry": "B1u (∥ c)", "relative_intensity": 0, "raman_active": false, "kinetic_energy": "O 64%, As 17%, V 17%"}, {"frequency_cm-1": 179, "symmetry": "B2u (∥ b)", "relative_intensity": 0, "raman_active": false, "kinetic_energy": "O 79%, Li 18%"}, {"frequency_cm-1": 183, "symmetry": "B3g", "relative_intensity": null, "raman_active": true, "kinetic_energy": "O 80%, V 20%"}, {"frequency_cm-1": 190, "symmetry": "B1u (∥ c)", "relative_intensity": 2, "raman_active": false, "kinetic_energy": "Li 51%, O 39%"}, {"frequency_cm-1": 191, "symmetry": "B3u (∥ a)", "relative_intensity": 2, "raman_active": false, "kinetic_energy": "O 51%, Li 23%, V 16%"}, {"frequency_cm-1": 200, "symmetry": "Au", "relative_intensity": null, "raman_active": false, "kinetic_energy": "O 66%, V 16%"}, {"frequency_cm-1": 212, "symmetry": "B2g", "relative_intensity": null, "raman_active": true, "kinetic_energy": "O 39%, V 34%, As 27%"}, {"frequency_cm-1": 214, "symmetry": "Ag", "relative_intensity": null, "raman_active": true, "kinetic_energy": "O 47%, As 42%"}, {"frequency_cm-1": 224, "symmetry": "B2u (∥ b)", "relative_intensity": 0, "raman_active": false, "kinetic_energy": "O 48%, Li 32%"}, {"frequency_cm-1": 238, "symmetry": "Ag", "relative_intensity": null, "raman_active": true, "kinetic_energy": "O 78%, V 21%"}, {"frequency_cm-1": 238, "symmetry": "B3u (∥ a)", "relative_intensity": 17, "raman_active": false, "kinetic_energy": "Li 61%, O 25%"}, {"frequency_cm-1": 240, "symmetry": "B1u (∥ c)", "relative_intensity": 2, "raman_active": false, "kinetic_energy": "O 49%, As 22%, Li 17%"}, {"frequency_cm-1": 241, "symmetry": "B3u (∥ a)", "relative_intensity": 5, "raman_active": false, "kinetic_energy": "O 50%, As 32%"}, {"frequency_cm-1": 241, "symmetry": "B2g", "relative_intensity": null, "raman_active": true, "kinetic_energy": "O 74%, V 21%"}, {"frequency_cm-1": 243, "symmetry": "Au", "relative_intensity": null, "raman_active": false, "kinetic_energy": "Li 91%"}, {"frequency_cm-1": 246, "symmetry": "B1g", "relative_intensity": null, "raman_active": true, "kinetic_energy": "O 79%"}, {"frequency_cm-1": 248, "symmetry": "B2u (∥ b)", "relative_intensity": 5, "raman_active": false, "kinetic_energy": "Li 88%"}, {"frequency_cm-1": 252, "symmetry": "Ag", "relative_intensity": null, "raman_active": true, "kinetic_energy": "O 50%, V 33%, As 17%"}, {"frequency_cm-1": 268, "symmetry": "B3u (∥ a)", "relative_intensity": 10, "raman_active": false, "kinetic_energy": "O 63%, As 19%"}, {"frequency_cm-1": 271, "symmetry": "Au", "relative_intensity": null, "raman_active": false, "kinetic_energy": "O 73%, As 15%"}, {"frequency_cm-1": 272, "symmetry": "B2u (∥ b)", "relative_intensity": 3, "raman_active": false, "kinetic_energy": "O 96%"}, {"frequency_cm-1": 280, "symmetry": "B1u (∥ c)", "relative_intensity": 1, "raman_active": false, "kinetic_energy": "Li 53%, O 42%"}, {"frequency_cm-1": 283, "symmetry": "B2g", "relative_intensity": null, "raman_active": true, "kinetic_energy": "O 63%, V 24%"}, {"frequency_cm-1": 285, "symmetry": "B1g", "relative_intensity": null, "raman_active": true, "kinetic_energy": "O 79%, As 17%"}, {"frequency_cm-1": 293, "symmetry": "B3g", "relative_intensity": null, "raman_active": true, "kinetic_energy": "O 93%"}, {"frequency_cm-1": 312, "symmetry": "Au", "relative_intensity": null, "raman_active": false, "kinetic_energy": "O 82%"}, {"frequency_cm-1": 312, "symmetry": "B2u (∥ b)", "relative_intensity": 24, "raman_active": false, "kinetic_energy": "O 81%"}, {"frequency_cm-1": 313, "symmetry": "B3u (∥ a)", "relative_intensity": 18, "raman_active": false, "kinetic_energy": "O 40%, V 38%, Li 20%"}, {"frequency_cm-1": 323, "symmetry": "B1g", "relative_intensity": null, "raman_active": true, "kinetic_energy": "O 97%"}, {"frequency_cm-1": 328, "symmetry": "B2g", "relative_intensity": null, "raman_active": true, "kinetic_energy": "O 68%, V 28%"}, {"frequency_cm-1": 330, "symmetry": "Ag", "relative_intensity": null, "raman_active": true, "kinetic_energy": "O 73%, V 20%"}, {"frequency_cm-1": 333, "symmetry": "B3u (∥ a)", "relative_intensity": 5, "raman_active": false, "kinetic_energy": "Li 69%, O 24%"}, {"frequency_cm-1": 346, "symmetry": "B1u (∥ c)", "relative_intensity": 2, "raman_active": false, "kinetic_energy": "Li 40%, O 37%, V 22%"}, {"frequency_cm-1": 354, "symmetry": "B2u (∥ b)", "relative_intensity": 2, "raman_active": false, "kinetic_energy": "O 50%, Li 34%"}, {"frequency_cm-1": 362, "symmetry": "B3g", "relative_intensity": null, "raman_active": true, "kinetic_energy": "O 96%"}, {"frequency_cm-1": 383, "symmetry": "Au", "relative_intensity": null, "raman_active": false, "kinetic_energy": "O 65%, Li 34%"}, {"frequency_cm-1": 391, "symmetry": "B1u (∥ c)", "relative_intensity": 2, "raman_active": false, "kinetic_energy": "O 83%"}, {"frequency_cm-1": 395, "symmetry": "B2g", "relative_intensity": null, "raman_active": true, "kinetic_energy": "O 79%, V 19%"}, {"frequency_cm-1": 396, "symmetry": "B3u (∥ a)", "relative_intensity": 0, "raman_active": false, "kinetic_energy": "O 57%, Li 32%"}, {"frequency_cm-1": 398, "symmetry": "Ag", "relative_intensity": null, "raman_active": true, "kinetic_energy": "O 90%"}, {"frequency_cm-1": 401, "symmetry": "B1g", "relative_intensity": null, "raman_active": true, "kinetic_energy": "O 97%"}, {"frequency_cm-1": 406, "symmetry": "B3g", "relative_intensity": null, "raman_active": true, "kinetic_energy": "O 44%, V 29%, As 27%"}, {"frequency_cm-1": 421, "symmetry": "Au", "relative_intensity": null, "raman_active": false, "kinetic_energy": "O 61%, V 29%", "motion": "stretches V–O"}, {"frequency_cm-1": 425, "symmetry": "B2u (∥ b)", "relative_intensity": 49, "raman_active": false, "kinetic_energy": "O 63%, V 28%", "motion": "stretches V–O"}, {"frequency_cm-1": 426, "symmetry": "B3g", "relative_intensity": null, "raman_active": true, "kinetic_energy": "O 72%, V 28%", "motion": "stretches V–O"}, {"frequency_cm-1": 426, "symmetry": "B1u (∥ c)", "relative_intensity": 58, "raman_active": false, "kinetic_energy": "Li 40%, V 30%, O 25%"}, {"frequency_cm-1": 443, "symmetry": "B1u (∥ c)", "relative_intensity": 0, "raman_active": false, "kinetic_energy": "Li 48%, V 30%, O 17%"}, {"frequency_cm-1": 446, "symmetry": "B1g", "relative_intensity": null, "raman_active": true, "kinetic_energy": "V 51%, O 37%", "motion": "stretches V–O"}, {"frequency_cm-1": 465, "symmetry": "Ag", "relative_intensity": null, "raman_active": true, "kinetic_energy": "O 58%, V 22%, As 21%"}, {"frequency_cm-1": 467, "symmetry": "B1u (∥ c)", "relative_intensity": 2, "raman_active": false, "kinetic_energy": "O 65%, As 24%"}, {"frequency_cm-1": 469, "symmetry": "B3u (∥ a)", "relative_intensity": 2, "raman_active": false, "kinetic_energy": "O 39%, Li 32%, V 17%"}, {"frequency_cm-1": 470, "symmetry": "Au", "relative_intensity": null, "raman_active": false, "kinetic_energy": "Li 51%, V 22%, O 17%"}, {"frequency_cm-1": 477, "symmetry": "B2u (∥ b)", "relative_intensity": 2, "raman_active": false, "kinetic_energy": "Li 55%, V 24%"}, {"frequency_cm-1": 479, "symmetry": "B2g", "relative_intensity": null, "raman_active": true, "kinetic_energy": "O 68%, As 24%"}, {"frequency_cm-1": 480, "symmetry": "B3u (∥ a)", "relative_intensity": 4, "raman_active": false, "kinetic_energy": "O 55%, Li 37%"}, {"frequency_cm-1": 521, "symmetry": "Ag", "relative_intensity": null, "raman_active": true, "kinetic_energy": "O 76%"}, {"frequency_cm-1": 526, "symmetry": "B1u (∥ c)", "relative_intensity": 10, "raman_active": false, "kinetic_energy": "O 76%"}, {"frequency_cm-1": 527, "symmetry": "B3u (∥ a)", "relative_intensity": 0, "raman_active": false, "kinetic_energy": "O 75%"}, {"frequency_cm-1": 563, "symmetry": "B2g", "relative_intensity": null, "raman_active": true, "kinetic_energy": "O 72%, V 17%"}, {"frequency_cm-1": 778, "symmetry": "Ag", "relative_intensity": null, "raman_active": true, "kinetic_energy": "O 83%", "motion": "stretches As–O"}, {"frequency_cm-1": 786, "symmetry": "B1u (∥ c)", "relative_intensity": 43, "raman_active": false, "kinetic_energy": "O 83%, As 17%", "motion": "stretches As–O"}, {"frequency_cm-1": 791, "symmetry": "B3u (∥ a)", "relative_intensity": 100, "raman_active": false, "kinetic_energy": "O 83%", "motion": "stretches As–O"}, {"frequency_cm-1": 804, "symmetry": "B3g", "relative_intensity": null, "raman_active": true, "kinetic_energy": "O 84%, As 16%", "motion": "stretches As–O"}, {"frequency_cm-1": 804, "symmetry": "B2g", "relative_intensity": null, "raman_active": true, "kinetic_energy": "O 83%", "motion": "stretches As–O"}, {"frequency_cm-1": 804, "symmetry": "B2u (∥ b)", "relative_intensity": 93, "raman_active": false, "kinetic_energy": "O 84%, As 16%", "motion": "stretches As–O"}, {"frequency_cm-1": 804, "symmetry": "Au", "relative_intensity": null, "raman_active": false, "kinetic_energy": "O 84%, As 16%", "motion": "stretches As–O"}, {"frequency_cm-1": 809, "symmetry": "B1g", "relative_intensity": null, "raman_active": true, "kinetic_energy": "O 83%, As 17%", "motion": "stretches As–O"}, {"frequency_cm-1": 834, "symmetry": "Ag", "relative_intensity": null, "raman_active": true, "kinetic_energy": "O 83%", "motion": "stretches V–O and As–O"}, {"frequency_cm-1": 851, "symmetry": "B3u (∥ a)", "relative_intensity": 49, "raman_active": false, "kinetic_energy": "O 82%, V 16%", "motion": "stretches V–O"}, {"frequency_cm-1": 855, "symmetry": "B2g", "relative_intensity": null, "raman_active": true, "kinetic_energy": "O 86%", "motion": "stretches As–O"}, {"frequency_cm-1": 864, "symmetry": "B1u (∥ c)", "relative_intensity": 8, "raman_active": false, "kinetic_energy": "O 84%", "motion": "stretches As–O and V–O"}, {"frequency_cm-1": 872, "symmetry": "Ag", "relative_intensity": null, "raman_active": true, "kinetic_energy": "O 86%", "motion": "stretches V–O and As–O"}, {"frequency_cm-1": 901, "symmetry": "B3u (∥ a)", "relative_intensity": 0, "raman_active": false, "kinetic_energy": "O 94%", "motion": "stretches As–O"}, {"frequency_cm-1": 908, "symmetry": "B2g", "relative_intensity": null, "raman_active": true, "kinetic_energy": "O 91%", "motion": "stretches As–O and V–O"}, {"frequency_cm-1": 917, "symmetry": "Ag", "relative_intensity": null, "raman_active": true, "kinetic_energy": "O 97%", "motion": "stretches As–O and V–O"}, {"frequency_cm-1": 924, "symmetry": "B1u (∥ c)", "relative_intensity": 11, "raman_active": false, "kinetic_energy": "O 89%", "motion": "stretches As–O and V–O"}, {"frequency_cm-1": 951, "symmetry": "B3u (∥ a)", "relative_intensity": 6, "raman_active": false, "kinetic_energy": "O 88%", "motion": "stretches As–O and V–O"}, {"frequency_cm-1": 1003, "symmetry": "B1u (∥ c)", "relative_intensity": 9, "raman_active": false, "kinetic_energy": "O 82%", "motion": "stretches V–O"}, {"frequency_cm-1": 1004, "symmetry": "B2g", "relative_intensity": null, "raman_active": true, "kinetic_energy": "O 81%, V 17%", "motion": "stretches V–O"}]}, "structure": {"cell": {"a": 7.525, "b": 6.472, "c": 7.457}, "sites": [["Li", "4a", 0, 0, 0], ["V", "4c", 0.1723, 0.25, 0.2739], ["As", "4c", 0.3758, 0.25, 0.874], ["O", "4c", 0.0626, 0.25, 0.5055], ["O", "4c", 0.1885, 0.25, 1.0009], ["O", "4c", 0.3828, 0.25, 0.3313], ["O", "8d", 0.1266, 0.5451, 0.2346]], "relaxed_in": "r²SCAN+U (U = 1 eV on V)", "starting_structure": "a measured one from the Crystallography Open Database"}, "ground_state": {"method": "r²SCAN+U", "program": "dft", "energy_above_hull_meV_per_atom": 0, "magnetic_order": "antiferromagnetic"}, "notes_on_the_results": {"notes": ["The second strongest line, at 804 cm⁻¹, is 93% as strong as the strongest, so a small error could make them change places.", "The Born charges, as means over directions and each element's atoms, are 1.24 for Li, 4.23 for V, 4.08 for As and −1.91 for O. A line's dipole needn't follow from the mean Born charges, since their principal values run from 3.28 to 5.18 for V and from −3.78 to −0.90 for O."]}, "run_times": {"this_property": ["r²SCAN+U finite-difference Γ-point phonons with their ground state (32 atoms, 48 k-points, spin-polarised): 11 min on 16 vCPUs (AMD EPYC).", "r²SCAN+U single point with Berry-phase polarisation, 30 runs (32 atoms, 80 k-points, spin-polarised): 22 s to 2.3 min each on 16 vCPUs, summing to 26 min.", "HSE06 single point (32 atoms, 3×3×3 k-mesh, spin-polarised): 7.1 min on 16 vCPUs (Intel Xeon).", "HSE06 DFPT permittivity and Born charges with their ground state (32 atoms, 3×3×3 k-mesh, further k-points of its own for the field's response, spin-polarised): 22 min on 32 vCPUs (Intel Xeon).", "Together these used 24 vCPU-hours."]}}